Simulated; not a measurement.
{"material": "amorphous La₀.₇Sr₀.₃O₁.₃₅ on 4H-SiC", "family": "amorphous insulators on GaN and silicon carbide", "design": {"channel": "4H-SiC", "host": "La", "guest": "Sr", "share": 0.3, "nitrogen": 0}, "what": "one cell of amorphous La₀.₇Sr₀.₃O₁.₃₅", "formula": "La28Sr12O54", "method": "Quenched from the melt with the learned potential PET-MAD, which also gave the vibrations, and relaxed with its cell in r²SCAN (our DFT code). The gap with vibrations is from one snapshot, so its difference from the gap at rest is noisy. A gap is at Γ. It passes over one filled level for every 20 anions, and up to as many empty ones that are spread over fewer than ten atoms. The optical permittivity is from r²SCAN in VASP.", "check_against_measurements": {"summary": "Barriers for holes were compared with 18 photoemission values from three groups, mostly of simple oxides on GaN. A change of insulator within one group's values was 0.63 eV off, against 1.03 eV for predicting no change, but among the metal oxides alone it was hardly better than predicting no change. Barriers for electrons failed the same check (1.6 eV off, no better than no change), and oxynitrides, the interface's own dipole and the other properties are unchecked.", "properties": {"barrier for holes": {"bar": "missed, with an error in a change of 0.63 eV, where 0.5 was allowed and predicting no change gives 1.03", "least_change_taken_as_resolved": "0.65 eV"}}, "failed": {"barrier for electrons": "an error in a change of 1.63 eV, against a bar of 0.50 and 1.60 for predicting no change"}}, "known_limit": "Against 12 measured cases on GaN and SiC, ten of this method's conduction edges were within about 0.8 eV, as often high as low. MgO's was about 3 eV too low, and that of an oxide of Al and Ti 1.5 eV too high. So a change in the barrier for electrons between insulators was no better than predicting none.", "caveats": ["By our own rule, a cell is partly crystallised if its cations' strongest Bragg peak is over half a perfect crystal's. Glassy ones have 0.15 to 0.4 of it, and some lie between.", "The hybrid's gaps of these glasses can miss those of real films by about 2 eV either way. Silica's is 9.9 eV against a measured 8.9 (Afanas'ev and Stesmans, 2000), and MgO's barriers on GaN are 2.3 eV for holes and 0.1 for electrons, against a measured 1.2 and 2.8 (Supardan and colleagues, 2019)."], "quench_ps": 13.8, "partly_crystallised": false, "density_g_cm3": 5.324, "optical_permittivity_zz": 3.615, "gap_ev": {"r2scan": 3.325, "hse06": 4.269, "dielectric_dependent_pbe0": 5.224, "dielectric_dependent_pbe0_with_vibrations": 5.056}, "cations": {"La": {"anions_around": 5.571, "median_bond_angstrom": 2.412}, "Sr": {"anions_around": 5.25, "median_bond_angstrom": 2.508}}, "largest_force_left_ev_angstrom": 0.061, "structure_from_learned_potential": {"lattice_angstrom": [[12.172, 0.0, 0.0], [0.0, 12.172, 0.0], [0.0, 0.0, 12.172]], "sites_fractional": [["O", 0.8247, 0.4385, 0.4854], ["La", 0.6857, 0.2968, 0.0606], ["Sr", 0.1784, 0.3499, 0.7381], ["O", 0.5997, 0.9738, 0.6731], ["La", 0.4668, 0.7848, 0.4336], ["La", 0.0609, 0.8368, 0.1403], ["O", 0.5547, 0.432, 0.0062], ["O", 0.9984, 0.6781, 0.5915], ["O", 0.0054, 0.0306, 0.1682], ["O", 0.9023, 0.8078, 0.0266], ["La", 0.9515, 0.0591, 0.3474], ["O", 0.8063, 0.9399, 0.3791], ["Sr", 0.9933, 0.8017, 0.8256], ["O", 0.8327, 0.851, 0.688], ["Sr", 0.3358, 0.8824, 0.6788], ["La", 0.1472, 0.3111, 0.3537], ["La", 0.6385, 0.7835, 0.6865], ["O", 0.8476, 0.1985, 0.0349], ["La", 0.1091, 0.0198, 0.5778], ["O", 0.5319, 0.1833, 0.9917], ["Sr", 0.6447, 0.0125, 0.4765], ["La", 0.867, 0.0083, 0.0198], ["O", 0.5624, 0.699, 0.85], ["O", 0.9267, 0.0736, 0.5606], ["O", 0.1324, 0.8793, 0.975], ["Sr", 0.8856, 0.5857, 0.0379], ["O", 0.1404, 0.8973, 0.7111], ["O", 0.1539, 0.4925, 0.3917], ["Sr", 0.1626, 0.0413, 0.8639], ["O", 0.8948, 0.6189, 0.8455], ["La", 0.7141, 0.8074, 0.2788], ["O", 0.7158, 0.5941, 0.6629], ["O", 0.3358, 0.384, 0.6106], ["O", 0.3671, 0.0901, 0.2091], ["O", 0.331, 0.9815, 0.5042], ["O", 0.9493, 0.0659, 0.8475], ["O", 0.3388, 0.2813, 0.3938], ["O", 0.5728, 0.4211, 0.4576], ["Sr", 0.4104, 0.5812, 0.7537], ["La", 0.2613, 0.9928, 0.3227], ["La", 0.2489, 0.6295, 0.2343], ["La", 0.3816, 0.4713, 0.4462], ["O", 0.7927, 0.2373, 0.7162], ["O", 0.396, 0.4731, 0.2456], ["O", 0.0566, 0.8962, 0.4295], ["Sr", 0.9552, 0.5266, 0.313], ["O", 0.7169, 0.9791, 0.8877], ["La", 0.9154, 0.2806, 0.8602], ["La", 0.8971, 0.2687, 0.5528], ["O", 0.717, 0.9368, 0.1335], ["O", 0.4528, 0.7297, 0.6222], ["O", 0.83, 0.6775, 0.3735], ["O", 0.5514, 0.9219, 0.3213], ["O", 0.9468, 0.2628, 0.3368], ["O", 0.794, 0.4093, 0.9379], ["La", 0.8028, 0.0379, 0.7227], ["La", 0.9051, 0.547, 0.6759], ["O", 0.2571, 0.8337, 0.211], ["O", 0.5942, 0.2178, 0.2285], ["O", 0.353, 0.9712, 0.8475], ["La", 0.4487, 0.3269, 0.8779], ["O", 0.7112, 0.4383, 0.2059], ["O", 0.0183, 0.4606, 0.1231], ["O", 0.5105, 0.9097, 0.0178], ["Sr", 0.3235, 0.8281, 0.0078], ["La", 0.5233, 0.0422, 0.8502], ["Sr", 0.0118, 0.2539, 0.1264], ["O", 0.5468, 0.4439, 0.7715], ["Sr", 0.6247, 0.3202, 0.6373], ["O", 0.6623, 0.7887, 0.4969], ["O", 0.0685, 0.6823, 0.2594], ["O", 0.3274, 0.6626, 0.4156], ["La", 0.6756, 0.54, 0.8676], ["O", 0.7136, 0.197, 0.4955], ["La", 0.36, 0.1929, 0.578], ["O", 0.1375, 0.1218, 0.4025], ["La", 0.1841, 0.4456, 0.0263], ["O", 0.0951, 0.2987, 0.9277], ["O", 0.2106, 0.3087, 0.1726], ["O", 0.2996, 0.4419, 0.8666], ["O", 0.2597, 0.6285, 0.0501], ["La", 0.6694, 0.8151, 0.9817], ["La", 0.5461, 0.0314, 0.1596], ["La", 0.8873, 0.8149, 0.5087], ["La", 0.3996, 0.277, 0.2116], ["O", 0.2086, 0.1608, 0.6776], ["La", 0.69, 0.5826, 0.4696], ["O", 0.9897, 0.3702, 0.6897], ["O", 0.5745, 0.6649, 0.3219], ["O", 0.6921, 0.6481, 0.0656], ["Sr", 0.1356, 0.7003, 0.4591], ["La", 0.5634, 0.5494, 0.1648], ["O", 0.4825, 0.2029, 0.7261], ["La", 0.7043, 0.3161, 0.3524]]}, "structure_after_r2scan": {"lattice_angstrom": [[12.133, -0.034, 0.265], [-0.034, 12.125, 0.141], [0.265, 0.141, 12.314]], "sites_fractional": [["O", 0.8004, 0.4217, 0.4515], ["La", 0.6791, 0.2888, 0.074], ["Sr", 0.184, 0.3323, 0.7122], ["O", 0.5958, 0.9779, 0.6892], ["La", 0.4638, 0.7711, 0.4466], ["La", 0.0501, 0.8437, 0.1324], ["O", 0.5556, 0.4303, 0.0137], ["O", 0.0033, 0.6871, 0.5996], ["O", 0.9957, 0.039, 0.1705], ["O", 0.8911, 0.8162, 0.9985], ["La", 0.9488, 0.0578, 0.351], ["O", 0.8049, 0.9402, 0.3875], ["Sr", 0.0121, 0.8152, 0.8281], ["O", 0.8271, 0.8535, 0.7033], ["Sr", 0.345, 0.9069, 0.6835], ["La", 0.1493, 0.3178, 0.3731], ["La", 0.6339, 0.7858, 0.6952], ["O", 0.8514, 0.2147, 0.0282], ["La", 0.099, 0.024, 0.585], ["O", 0.5064, 0.1929, 0.0162], ["Sr", 0.6337, 0.0056, 0.4831], ["La", 0.867, 0.0211, 0.0193], ["O", 0.5679, 0.7054, 0.8612], ["O", 0.9177, 0.0779, 0.5621], ["O", 0.1304, 0.8927, 0.9751], ["Sr", 0.9008, 0.6031, 0.0301], ["O", 0.1489, 0.9067, 0.7116], ["O", 0.1227, 0.5094, 0.3547], ["Sr", 0.1662, 0.059, 0.861], ["O", 0.0305, 0.6119, 0.8637], ["La", 0.7216, 0.799, 0.2929], ["O", 0.7427, 0.6013, 0.6811], ["O", 0.2677, 0.3488, 0.5276], ["O", 0.3679, 0.0714, 0.2201], ["O", 0.3665, 0.9641, 0.4905], ["O", 0.9487, 0.0693, 0.843], ["O", 0.4361, 0.2751, 0.3803], ["O", 0.5569, 0.441, 0.5022], ["Sr", 0.3989, 0.613, 0.7948], ["La", 0.2611, 0.9681, 0.3314], ["La", 0.2312, 0.6139, 0.2119], ["La", 0.388, 0.4733, 0.4321], ["O", 0.783, 0.2422, 0.7267], ["O", 0.3918, 0.4719, 0.2434], ["O", 0.0633, 0.9047, 0.4237], ["Sr", 0.9359, 0.5081, 0.2895], ["O", 0.711, 0.0067, 0.9062], ["La", 0.9199, 0.2834, 0.8544], ["La", 0.8753, 0.2759, 0.5476], ["O", 0.7233, 0.9213, 0.1408], ["O", 0.4467, 0.7385, 0.6387], ["O", 0.8485, 0.6775, 0.3867], ["O", 0.5557, 0.9011, 0.3276], ["O", 0.9714, 0.2525, 0.3647], ["O", 0.8358, 0.4615, 0.8822], ["La", 0.7937, 0.0437, 0.73], ["La", 0.9308, 0.5527, 0.7149], ["O", 0.2312, 0.8161, 0.2062], ["O", 0.6191, 0.1902, 0.225], ["O", 0.352, 0.9727, 0.8617], ["La", 0.4255, 0.3397, 0.8957], ["O", 0.6867, 0.4208, 0.2109], ["O", 0.0122, 0.4439, 0.0951], ["O", 0.5122, 0.9061, 0.0271], ["Sr", 0.3225, 0.8376, 0.0125], ["La", 0.5162, 0.0544, 0.8699], ["Sr", 0.0425, 0.2508, 0.108], ["O", 0.527, 0.4565, 0.7842], ["Sr", 0.6074, 0.3181, 0.6624], ["O", 0.6663, 0.7861, 0.5083], ["O", 0.0394, 0.6616, 0.1782], ["O", 0.3155, 0.6621, 0.4025], ["La", 0.6633, 0.5379, 0.8764], ["O", 0.69, 0.1959, 0.5086], ["La", 0.3532, 0.1724, 0.5315], ["O", 0.1949, 0.1253, 0.4297], ["La", 0.1461, 0.4978, 0.9607], ["O", 0.1069, 0.2795, 0.908], ["O", 0.2132, 0.2867, 0.1998], ["O", 0.2822, 0.4531, 0.8286], ["O", 0.2808, 0.6242, 0.0252], ["La", 0.6796, 0.82, 0.9841], ["La", 0.5506, 0.0156, 0.1716], ["La", 0.8837, 0.814, 0.525], ["La", 0.3955, 0.2619, 0.1963], ["O", 0.2226, 0.1393, 0.6705], ["La", 0.7002, 0.5772, 0.491], ["O", 0.9915, 0.3721, 0.6746], ["O", 0.5831, 0.6466, 0.3389], ["O", 0.6997, 0.6423, 0.0597], ["Sr", 0.1207, 0.6905, 0.4446], ["La", 0.5627, 0.5524, 0.1683], ["O", 0.4655, 0.2183, 0.7634], ["La", 0.6416, 0.3117, 0.3712]]}, "run_times": ["r²SCAN and HSE06 on the channel's crystal in our DFT code (8 atoms): 8 s on 16 vCPUs (Intel Xeon).", "melt, quench and vibrations of the glass with PET-MAD, 6 runs (94 atoms): 1,243 to 1,308 s each on 4 vCPUs (AMD EPYC).", "r²SCAN relaxation of the glass in our DFT code, 6 runs (94 atoms): 327 to 1,416 s each on 16 vCPUs (Intel Xeon).", "levels of the glass in our DFT code, once with HSE06 and twice with dielectric-dependent PBE0, 6 runs (94 atoms): 475 to 871 s each on 16 vCPUs (Intel Xeon).", "melt and quench of the insulator on the channel with PET-MAD, 10 runs (267 atoms): 1,314 to 2,033 s each on 16 vCPUs (AMD EPYC).", "r²SCAN relaxation of the stack in our DFT code, 10 runs (363 atoms): 246 to 812 s each on 16 vCPUs (Intel Xeon)."]}